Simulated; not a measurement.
{"formula": "La2TaPt4Ge3", "space_group": "P-4m2", "property": "Bader charges", "method": {"name": "r²SCAN, with Bader's analysis of the density", "program": "our DFT code", "known_error": "In our tests on over 100 crystals, our DFT code's and VASP's mean charges of an element differed by 0.01 e in the median, and by about 0.3 e at most, in perchlorates, where our DFT code's match a calculation with all the electrons."}, "notes": ["Sites are numbered by element in the order of the structure's list, and are given only where an element's atoms differ by 0.05 e or more.", "A Bader charge is not an oxidation state: in a salt it's usually smaller, and in an alloy it also counts how the atoms share the space.", "Our own script averages the atoms' charges, and gives any maximum of the density on a bond between two like atoms of a non-metal or metalloid to those atoms.", "Electrons between the atoms, as in an electride, count as an atom's unless the density has a maximum there.", "The values leave out spin–orbit coupling."], "values": {"mean_charges_e": {"La": 1.62, "Ta": 1.3, "Pt": -1.27, "Ge": 0.19}, "charges_of_unlike_sites_e": {"Pt1": -0.91, "Pt2": -0.87, "Pt3": -1.65, "Ge1": 0.08, "Ge2": 0.24}, "mean_basin_volumes_Å3": {"La": 21.0, "Ta": 15.4, "Pt": 23.3, "Ge": 15.9}}, "structure": {"cell": {"a": 4.358, "c": 10.438}, "sites": [["La", "2g", 0, 0.5, 0.2563], ["Ta", "1a", 0, 0, 0], ["Pt", "1c", 0.5, 0.5, 0.5], ["Pt", "1d", 0, 0, 0.5], ["Pt", "2g", 0, 0.5, 0.8683], ["Ge", "1b", 0.5, 0.5, 0], ["Ge", "2g", 0, 0.5, 0.6291]], "relaxed_in": "r²SCAN", "starting_structure": "a calculated one from the Alexandria database"}, "ground_state": {"method": "r²SCAN", "program": "our DFT code", "energy_above_hull_meV_per_atom": 73, "magnetic_order": "none"}, "run_times": {"this_property": ["Our DFT code, r²SCAN single point with Bader charges (10 atoms, 432 k-points): 32 s on 4 vCPUs (AMD EPYC)."]}}